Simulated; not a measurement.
{"formula": "ScNbSb", "space_group": "Pnma", "property": "plasma frequency and Fermi velocity", "method": {"name": "r²SCAN", "program": "The DFT code and BoltzTraP2 26.3.1", "known_error": "In our tests on 28 metals, its plasma frequencies missed the measured ones by 13% in the median and were mostly too high, most of all in the magnets Fe and FeSn, at 1.7 and 2.6 times the measured."}, "notes": ["BoltzTraP2 interpolated the bands from 156 irreducible k-points. The sums over the Fermi surface are at 300 K, without spin–orbit coupling. The plasma frequency is Drude's, unscreened. All electrons are taken to have one mean free path λ, which isn't calculated. Correlations that make electrons heavier are left out."], "values": {"plasma_frequency_eV": 2.79, "rms_fermi_velocity_1e5_m_per_s": 3.73, "resistivity_times_mean_free_path_1e-16_ohm_m2": 24.1, "lowest_plasma_frequency_eV": 2.18, "highest_plasma_frequency_eV": 3.33, "resistivity_times_mean_free_path_along_best_axis_1e-16_ohm_m2": 16.2, "resistivity_times_mean_free_path_along_worst_axis_1e-16_ohm_m2": 41.2}, "structure": {"cell": {"a": 7.421, "b": 3.828, "c": 8.95}, "sites": [["Sc", "4c", 0.0589, 0.25, 0.1636], ["Nb", "4c", 0.1198, 0.25, 0.5555], ["Sb", "4c", 0.2412, 0.25, 0.8577]], "relaxed_in": "r²SCAN", "starting_structure": "a calculated one from the Alexandria database"}, "ground_state": {"method": "r²SCAN", "program": "dft", "energy_above_hull_meV_per_atom": 71, "magnetic_order": "none"}, "notes_on_the_results": {"notes": ["The plasma frequency is 3.33 eV along b, 2.72 along c and 2.18 along a, with a root mean square of 2.79. On their own k-mesh, these sums have 0.45 states per eV and atom at the Fermi level.", "The resistivity times λ is 16.2 × 10⁻¹⁶ Ω m² along b, 26.1 along c and 41.2 along a, with a harmonic mean of 24.1."]}, "run_times": {"this_property": ["r²SCAN single point with band energies, 3 runs (12 atoms, 200 k-points): from 7 s (bands at 65 k-points) to 23 s (bands at 320 k-points) on 16 vCPUs, summing to 44 s.", "BoltzTraP2, band interpolation and Boltzmann transport, 2 runs (12 atoms, 6 bands): 3 s (65 irreducible k-points) and 3 s (156 irreducible k-points) on 4 vCPUs (Intel Xeon).", "Together these used 12 vCPU-minutes."]}}